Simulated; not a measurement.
{"formula": "Pt3CuZn2", "space_group": "P4/mmm", "property": "optical response and colour of a metal", "method": {"name": "r²SCAN", "program": "dft", "known_error": "In our tests on 21 metals, its reflectance near 633 nm missed the measured one by 4 percentage points in the median, but by 19 to 28 in copper, TiN and AuAl₂, and in an earlier test by 38 in VN."}, "notes": ["The spectrum is that of independent particles, without local fields or spin–orbit coupling. The free electrons' damping isn't calculated, but taken as 0.1 eV. The transitions between bands are smeared by 0.1 eV, and their lifetimes, which would smooth peaks and dips, are left out.", "A reflectance is a flat surface's at normal incidence, and the colour is that of its mirror reflection in daylight. They and ε are means over polarisations. The film is free-standing and has that mean ε, and the sunlight is AM1.5G. The sphere is far smaller than the wavelength, and a value for a range is a mean over photon energy.", "The lowest plasmon is taken as the first energy at which ε₁ rises through zero with an ε₂ under 2, or under 5 if that zero is sharp."], "structure": {"cell": {"a": 2.837, "c": 10.365}, "sites": [["Pt", "1a", 0, 0, 0], ["Pt", "2g", 0, 0, 0.3352], ["Cu", "1d", 0.5, 0.5, 0.5], ["Zn", "2h", 0.5, 0.5, 0.1699]], "relaxed_in": "r²SCAN", "starting_structure": "a calculated one from the Alexandria database"}, "values": {"unscreened_plasma_energy_of_free_electrons_eV": 7.19, "least_unscreened_plasma_energy_over_polarisations_eV": 7.03, "polarisation_of_plasmon_and_onset": "none, as they are those of the mean ε", "lowest_plasmon_eV": null, "interband_onset_eV": null, "reflectance_percent": {"450 nm": 56, "550 nm": 58, "633 nm": 59, "650 nm": 59}, "permittivity_at_633_nm": {"ε1": -4.4, "ε2": 17}, "interband_ε2": {"0.5 eV": 28, "0.75 eV": 21, "1 eV": 17, "1.25 eV": 14, "1.5 eV": 14, "2 eV": 16, "3 eV": 11, "5 eV": 5.6}, "plasmonic_quality_−ε1/ε2_at_633_nm": 0.26, "colour_CIELAB": {"L*": 80, "a*": 0, "b*": 2, "C*": 2}, "sunlight_absorbed_by_an_opaque_piece_percent": 34, "daylight_through_a_10_nm_film_percent": 26, "width_of_hyperbolic_range_eV": 0.0, "absorption_of_a_small_sphere_in_water_um2_per_um3": {"400 to 700 nm": 18, "700 to 1350 nm": 5.8}, "mean_interband_ε2_from_800_to_2500_nm": 18}, "ground_state": {"method": "r²SCAN", "program": "dft", "energy_above_hull_meV_per_atom": 7, "magnetic_order": "none"}, "notes_on_the_results": {"notes": ["The free electrons' plasma energy is 7.19 eV (7.0 across c and 7.5 along c). The mean ε₁ first rises through zero at 4.95 eV, but with an ε₂ of 5.7 that is too damped to count as a plasmon. The mean ε has no plasmon up to 24 eV.", "The mean ε₂ of the transitions between bands is already over 1 at 0.3 eV, the lowest energy that is looked at, so no onset is given.", "At 633 nm, by axis, ε is −0.33 + 19i across c and −13 + 14i along c. Depending on the polarisation, it reflects 53% across c and 70% along c, a contrast of 17 points.", "The absorption of a small sphere of it in water has no strong, clear peak between 0.5 and 5 eV, but rises to 66 μm² per μm³ by 5 eV. The sphere's plasmon needs ε₁ near −3.5 and a small ε₂.", "From 6.83 eV to 7.37 eV, ε₁ is negative for one polarisation and positive for another, and that is the widest of several such stretches. But to count as hyperbolic it has to be larger in size than ε₂ in both, and no such range is 0.05 eV wide. Within that stretch it comes nearest at 7.00 eV, where ε is −0.20 + 5.5i across c and 0.19 + 5.1i along c."]}, "run_times": {"this_property": ["r²SCAN single point with independent-particle optics (6 atoms, 726 k-points, 42 empty bands, k·p interpolation between the k-points): 15 min on 4 vCPUs (AMD EPYC)."]}}